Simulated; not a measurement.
{"material": "amorphous SiO₂/largely crystalline HfO₂ with an oxide layer of 50% Ga and 50% Sc, at 3.6×10¹⁴ cations/cm²", "family": "thinner and thicker dipole layers between amorphous silica and largely crystalline hafnia", "design": {"dopant": "Sc", "codopant": "Ga", "share": 50, "cations": 4}, "added_cations_1e14_per_cm2": {"Ga": 1.81, "Sc": 1.81}, "method": "Learned potentials made this structure. NEP89 quenched the two films, and PET-MAD relaxed them, and then, with every mass set to 25 u, melted the middle of the stack at 5000 K, held it at 3200 K for 4.5 ps, cooled it to 1400 K in 9 ps and then to 100 K, and relaxed it. r²SCAN at 500 eV (PAW, Γ point, dipole correction) then relaxed it for up to 12 steps, towards 0.12 eV/Å. Atoms tagged 0 stayed where the potentials put them, and those tagged 2 moved as one body. The undoped stacks' and crystalline oxides' values were calculated beforehand in the DFT code, with the same PAW files. A threshold shift is the vacuum step of a blank, which is the same stack with a layer of HfO₂, less this stack's. The blank's layer has as many cations as this one. What HSE06 adds to the blank is taken from a blank with eight. No cell was tested for whether bonds still join the silica to the hafnia.", "check_against_measurements": "At this dose the method failed its check. With La, Al and Y, mean shifts from the blank were 0.165 V off, where predicting no shift gives 0.166, though the three came out in the measured order. From the stack with no layer, which wasn't the check's zero, they were 0.05 V off. The measured values were interpolated or scaled from other doses, and the other elements and quantities are unchecked at this one. No measured shift was compared for Ga. Measured with Sc alone, in other stacks: −0.05 V for a whole film of its oxide, with fixed charge taken out (Adachi et al., ECS Transactions 11(4), 157, 2007).", "limits": "There is no silicon channel, gate metal or fixed charge, and the layer was put at the interface by hand. The potentials have no explicit long-range electrostatics. PET-MAD's energies favour large dipoles more than r²SCAN's do, so it probably exaggerates differences between layers. The slab's free faces can set its gap. The melt's height is fixed by an assumed volume for each oxide, which the added thickness mostly repeats.", "note": "This is one small glass. Its step scatters from glass to glass by 0.6 to 1.2 V, depending on the layer, so only the mean of many is a prediction. A state's shares are as the DFT code divides it among the atoms, and another division would give other shares.", "zero_of_the_shifts": "The blank only adds HfO₂ to HfO₂, which should shift nothing, yet its vacuum step lies 0.21 ± 0.05 V from that of the stack with no layer, for an unknown cause. So the zero of these shifts is unsure by about that much, and those from the blank were mostly more negative than the measured ones. This layer's mean shift is negative from the blank and positive from the stack with no layer, so the calculation doesn't show which way it moves a threshold.", "threshold_shift_of_all_cells_V": {"mean": -0.055, "standard_error": 0.077, "cells": 127, "mean_from_the_stack_with_no_layer": 0.153}, "r2SCAN": {"vacuum_step_hafnia_less_silica_eV": -2.767, "slab_gap_eV": 3.83, "highest_filled_state_shares": {"O": 0.96, "Si": 0.03, "Hf": 0.0, "Ga": 0.0, "Sc": 0.01}, "lowest_empty_state_shares": {"O": 0.38, "Si": 0.0, "Hf": 0.59, "Ga": 0.0, "Sc": 0.03}, "threshold_shift_V": 1.353, "largest_force_left_eV_per_angstrom": 0.09, "dopants": {"Ga": {"effective_coordination_number": 3.8, "oxygen_bond_angstrom": 1.834, "share_of_its_oxygens_on_Si": 0.75, "share_of_its_oxygens_on_Hf": 0.5}, "Sc": {"effective_coordination_number": 4.32, "oxygen_bond_angstrom": 2.056, "share_of_its_oxygens_on_Si": 0.55, "share_of_its_oxygens_on_Hf": 0.82}}, "Si_O_Si_bridges": 37, "oxygens_on_one_Si": 22, "O_O_bonds": 0}, "structure_from_the_learned_potentials": {"cell_angstrom": [10.5, 10.5, 27.0], "elements": "O O O O O Si Si Si Si O Si Si O O O O O O O O Si Si O O Si Si O O O O Si O O Si Si O O Si O O Si Si Si Si O Si O O O O O O Si Si O O O Si O O O O O Si O O O O O Si O O Hf O Hf Hf Hf Hf O O O O O O O O O O O Hf O O O O O O O O O O O O O O Hf Hf Hf O O O O O Hf Hf Hf O O O O O Hf Hf Hf Hf Hf Hf O Hf O Hf Hf O O O O O Hf Hf O O Hf O O O O O O O Ga Sc Sc O O Ga", "tags": "0110100111100100111001010110001111000011111110111000011100000000001110012211112111212112212221211212122112122121212112121221222211221111212221121111111111", "positions_angstrom": [[1.5, 6.109, 8.454], [0.195, 1.884, 11.262], [2.293, 0.66, 12.277], [9.453, 1.032, 5.127], [10.406, 7.068, 13.972], [4.208, 8.184, 6.132], [9.647, 2.476, 5.922], [6.792, 0.974, 12.228], [0.184, 6.524, 16.906], [5.646, 7.81, 11.536], [8.198, 4.557, 9.302], [3.072, 6.487, 8.321], [7.533, 4.379, 7.824], [9.63, 5.271, 9.046], [8.498, 3.562, 5.509], [2.8, 2.696, 7.446], [0.946, 9.88, 10.447], [1.564, 9.513, 14.648], [9.255, 9.329, 14.693], [9.347, 2.106, 7.485], [7.524, 4.675, 6.237], [9.278, 8.175, 13.531], [7.769, 8.031, 7.566], [3.931, 8.729, 13.883], [6.704, 9.218, 7.596], [0.002, 6.571, 8.742], [6.447, 10.288, 13.247], [3.265, 4.152, 5.362], [8.193, 6.123, 5.853], [9.105, 8.671, 5.326], [1.411, 0.843, 10.953], [7.717, 4.75, 12.96], [9.085, 0.652, 9.638], [2.789, 2.291, 14.896], [9.963, 10.041, 5.639], [0.976, 9.902, 5.119], [5.645, 8.907, 6.411], [2.952, 1.328, 8.311], [4.239, 1.978, 10.88], [4.692, 4.778, 12.269], [4.863, 8.276, 10.161], [0.508, 8.522, 11.171], [9.166, 1.838, 10.756], [4.447, 5.293, 13.834], [9.121, 3.432, 17.749], [2.338, 2.895, 5.89], [1.403, 1.651, 15.579], [3.853, 7.029, 9.715], [6.346, 0.622, 10.704], [3.351, 7.867, 7.485], [0.69, 3.065, 5.758], [9.98, 10.101, 7.261], [4.397, 5.188, 6.0], [4.797, 0.637, 10.189], [5.88, 8.827, 8.988], [4.124, 9.695, 10.61], [5.934, 4.643, 5.797], [2.359, 10.478, 5.734], [3.961, 5.355, 7.569], [3.424, 9.337, 5.312], [2.252, 0.192, 7.366], [2.692, 1.472, 5.14], [4.458, 0.77, 8.575], [8.807, 7.499, 6.459], [10.143, 7.243, 7.322], [4.354, 6.725, 5.385], [10.483, 7.535, 10.017], [7.206, 5.449, 10.171], [8.542, 3.168, 10.093], [9.003, 0.622, 8.042], [7.481, 0.161, 7.613], [1.723, 7.926, 12.09], [3.78, 4.933, 21.452], [4.93, 3.182, 21.877], [7.369, 3.484, 14.25], [7.925, 1.605, 17.722], [1.851, 7.51, 13.997], [7.787, 5.011, 17.764], [10.179, 3.192, 21.881], [1.386, 10.19, 17.979], [9.288, 9.185, 17.431], [1.071, 6.564, 18.309], [2.487, 3.19, 21.828], [1.413, 3.12, 18.163], [5.25, 4.933, 20.063], [3.274, 6.703, 17.053], [5.079, 4.001, 14.659], [5.249, 8.435, 20.06], [10.176, 10.191, 21.876], [7.54, 8.443, 17.526], [7.734, 10.189, 21.826], [7.776, 8.439, 19.869], [5.25, 1.436, 20.058], [6.652, 3.181, 18.26], [2.485, 10.186, 21.823], [3.086, 3.328, 16.138], [9.084, 6.504, 17.103], [2.529, 1.442, 19.868], [6.716, 1.688, 16.045], [2.527, 8.44, 19.864], [6.433, 8.872, 15.797], [4.927, 10.185, 21.873], [4.924, 6.683, 21.875], [3.831, 0.962, 14.857], [5.953, 8.396, 13.656], [1.115, 10.191, 20.35], [0.023, 9.956, 16.044], [7.778, 4.937, 19.871], [10.175, 6.688, 21.877], [5.554, 6.45, 13.943], [7.733, 6.692, 21.826], [6.697, 6.702, 18.217], [6.368, 3.186, 20.351], [10.472, 3.08, 16.289], [1.118, 3.192, 20.352], [6.7, 10.297, 18.044], [9.626, 1.194, 16.722], [7.779, 1.441, 19.87], [0.744, 5.098, 16.322], [7.737, 3.189, 21.828], [5.228, 3.33, 16.621], [3.777, 8.434, 21.449], [9.028, 8.438, 21.454], [2.597, 4.925, 17.651], [6.364, 6.685, 20.352], [9.031, 4.938, 21.455], [2.483, 6.69, 21.819], [3.783, 1.435, 21.452], [4.478, 1.569, 17.393], [5.305, 0.071, 16.25], [6.366, 10.187, 20.351], [10.499, 8.44, 20.064], [7.797, 7.587, 13.267], [8.339, 1.431, 12.112], [2.868, 2.963, 13.465], [2.979, 5.861, 14.175], [9.031, 1.44, 21.455], [2.518, 8.35, 17.725], [0.001, 1.444, 20.064], [2.528, 4.935, 19.866], [1.113, 6.689, 20.348], [0.902, 7.874, 16.29], [7.017, 4.466, 16.054], [10.499, 4.939, 20.062], [3.931, 9.542, 17.189], [9.766, 8.864, 12.147], [4.462, 4.544, 17.859], [2.1, 1.493, 9.647], [2.933, 10.226, 13.626], [6.602, 5.94, 11.914], [2.52, 1.419, 17.786], [6.09, 2.293, 12.943], [9.249, 3.206, 14.828], [4.366, 2.95, 12.355]]}, "structure_after_r2SCAN": {"cell_angstrom": [10.5, 10.5, 27.0], "elements": "O O O O O Si Si Si Si O Si Si O O O O O O O O Si Si O O Si Si O O O O Si O O Si Si O O Si O O Si Si Si Si O Si O O O O O O Si Si O O O Si O O O O O Si O O O O O Si O O Hf O Hf Hf Hf Hf O O O O O O O O O O O Hf O O O O O O O O O O O O O O Hf Hf Hf O O O O O Hf Hf Hf O O O O O Hf Hf Hf Hf Hf Hf O Hf O Hf Hf O O O O O Hf Hf O O Hf O O O O O O O Ga Sc Sc O O Ga", "tags": "0110100111100100111001010110001111000011111110111000011100000000001110012211112111212112212221211212122112122121212112121221222211221111212221121111111111", "positions_angstrom": [[1.5, 6.109, 8.454], [0.122, 1.901, 11.24], [2.192, 0.657, 12.23], [9.453, 1.032, 5.127], [10.267, 7.054, 13.86], [4.208, 8.184, 6.132], [9.647, 2.476, 5.922], [6.712, 0.946, 12.222], [-0.017, 6.468, 16.783], [5.569, 7.826, 11.514], [8.2, 4.564, 9.288], [3.072, 6.487, 8.321], [7.533, 4.379, 7.824], [9.653, 5.224, 9.03], [8.498, 3.562, 5.509], [2.8, 2.696, 7.446], [0.855, 9.903, 10.379], [1.438, 9.472, 14.624], [9.087, 9.307, 14.571], [9.347, 2.106, 7.485], [7.524, 4.675, 6.237], [9.143, 8.155, 13.412], [7.769, 8.031, 7.566], [3.824, 8.735, 13.854], [6.704, 9.218, 7.596], [-0.004, 6.544, 8.723], [6.341, 10.292, 13.274], [3.265, 4.152, 5.362], [8.193, 6.123, 5.853], [9.105, 8.671, 5.326], [1.327, 0.858, 10.899], [7.62, 4.742, 12.895], [9.029, 0.652, 9.643], [2.607, 2.287, 14.76], [9.963, 10.041, 5.639], [0.976, 9.902, 5.119], [5.645, 8.907, 6.411], [2.952, 1.328, 8.311], [4.202, 1.952, 10.849], [4.601, 4.781, 12.167], [4.816, 8.282, 10.123], [0.412, 8.55, 11.104], [9.09, 1.84, 10.752], [4.332, 5.29, 13.724], [8.917, 3.381, 17.625], [2.338, 2.895, 5.89], [1.234, 1.628, 15.452], [3.836, 7.013, 9.716], [6.296, 0.552, 10.709], [3.351, 7.867, 7.485], [0.69, 3.065, 5.758], [9.98, 10.101, 7.261], [4.397, 5.188, 6.0], [4.758, 0.61, 10.178], [5.864, 8.821, 8.985], [4.05, 9.679, 10.575], [5.934, 4.643, 5.797], [2.359, 10.478, 5.734], [3.961, 5.355, 7.569], [3.424, 9.337, 5.312], [2.252, 0.192, 7.366], [2.692, 1.472, 5.14], [4.458, 0.77, 8.575], [8.807, 7.499, 6.459], [10.143, 7.243, 7.322], [4.354, 6.725, 5.385], [10.422, 7.51, 9.993], [7.237, 5.512, 10.135], [8.465, 3.175, 10.107], [9.003, 0.622, 8.042], [7.481, 0.161, 7.613], [1.623, 7.986, 12.054], [3.567, 4.866, 21.316], [4.717, 3.115, 21.741], [7.237, 3.454, 14.136], [7.732, 1.555, 17.595], [1.71, 7.478, 13.926], [7.59, 4.965, 17.633], [9.967, 3.125, 21.745], [1.147, 10.134, 17.882], [9.042, 9.17, 17.305], [0.867, 6.495, 18.184], [2.275, 3.123, 21.692], [1.24, 3.058, 18.028], [5.038, 4.866, 19.927], [3.042, 6.681, 16.893], [4.917, 3.962, 14.53], [5.036, 8.368, 19.924], [9.964, 10.124, 21.74], [7.315, 8.399, 17.423], [7.522, 10.122, 21.69], [7.564, 8.372, 19.733], [5.038, 1.37, 19.922], [6.445, 3.126, 18.132], [2.272, 10.12, 21.687], [2.903, 3.328, 15.997], [8.888, 6.446, 16.987], [2.316, 1.375, 19.732], [6.533, 1.632, 15.939], [2.314, 8.374, 19.728], [6.234, 8.832, 15.716], [4.714, 10.119, 21.737], [4.712, 6.617, 21.739], [3.667, 0.975, 14.751], [5.823, 8.368, 13.577], [0.902, 10.125, 20.214], [-0.177, 9.925, 15.938], [7.565, 4.871, 19.735], [9.963, 6.621, 21.741], [5.446, 6.426, 13.905], [7.52, 6.625, 21.69], [6.484, 6.639, 18.098], [6.156, 3.119, 20.215], [10.294, 3.031, 16.181], [0.906, 3.125, 20.216], [6.457, 10.245, 17.944], [9.452, 1.159, 16.624], [7.567, 1.374, 19.734], [0.551, 5.057, 16.184], [7.524, 3.122, 21.692], [5.041, 3.298, 16.488], [3.565, 8.368, 21.313], [8.815, 8.372, 21.318], [2.415, 4.875, 17.509], [6.152, 6.618, 20.216], [8.818, 4.871, 21.319], [2.271, 6.624, 21.683], [3.57, 1.368, 21.316], [4.285, 1.55, 17.276], [5.112, 0.036, 16.125], [6.153, 10.12, 20.215], [10.287, 8.374, 19.928], [7.672, 7.552, 13.145], [8.255, 1.433, 12.115], [2.704, 2.977, 13.34], [2.86, 5.847, 14.05], [8.819, 1.374, 21.319], [2.301, 8.318, 17.589], [-0.212, 1.377, 19.928], [2.316, 4.868, 19.73], [0.901, 6.622, 20.212], [0.666, 7.841, 16.201], [6.841, 4.409, 15.934], [10.286, 4.873, 19.926], [3.669, 9.57, 17.067], [9.645, 8.88, 12.052], [4.292, 4.562, 17.693], [2.06, 1.506, 9.624], [2.777, 10.184, 13.561], [6.54, 5.955, 11.841], [2.342, 1.329, 17.645], [5.977, 2.276, 12.87], [9.102, 3.145, 14.712], [4.245, 2.957, 12.296]]}, "run_times": ["melt and quench of 2 cells with the learned potential PET-MAD, 64 runs (154 atoms): 1,962 to 5,348 s each on 4 vCPUs (AMD EPYC, Intel Xeon).", "r²SCAN relaxation, 128 runs (154 atoms): 89 to 797 s each on 16 vCPUs (AMD EPYC, Intel Xeon).", "HSE06 single point, 4 runs (154 atoms): 390 to 873 s each on 16 vCPUs (AMD EPYC, Intel Xeon)."]}